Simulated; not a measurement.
{"formula": "RbKMoSe4", "space_group": "P2_1/m", "property": "refractive index and optical absorption", "method": {"name": "r²SCAN+rVV10 by independent particles, moved to HSE06's gap, without excitons, local fields, phonons or spin–orbit coupling", "program": "dft", "known_error": "In our tests on 54 crystals with direct gaps over 1.2 eV, it missed the refractive index measured below the gap by 3% on average, while Abbe numbers were about a quarter too high, and absorption near the edge was often only half the measured."}, "notes": ["The onsets share the error of HSE06's gap. In our tests on 150 semiconductors to which it gave 1 to 4 eV, HSE06 missed the measured gap by 0.3 eV on average, and was up to about 1 eV too narrow in ionic ones.", "Coordinates of k are in the reciprocal axes of the conventional cell.", "The remaining notes are on the crystal's structure and ground state.", "The gap in r²SCAN+rVV10 is typically 20 to 30% too narrow, by our tests."], "values": {"refractive_index_at_long_wavelengths": 2.56, "electronic_permittivity": 6.54, "refractive_index_at_589_nm": 3.55, "refractive_index_at_589_nm_by_polarisation": {"at 37° from c": 3.29, "at 17° from a": 3.51, "along b": 3.86}, "birefringence_at_long_wavelengths": 0.136, "birefringence_at_589_nm": 0.579, "abbe_number": null, "onset_of_direct_absorption_at_1_per_μm_eV": 1.79, "onset_above_band_gap_eV": 0.13, "onset_of_direct_absorption_at_10_per_μm_eV": 2.06, "direct_absorption_at_589_nm_per_μm": 14, "efficiency_of_an_ideal_solar_cell_0.5_μm_thick_by_direct_absorption_percent": 25.1}, "structure": {"cell": {"a": 6.685, "b": 7.115, "c": 9.932, "beta": 110.65}, "sites": [["Rb", "2e", 0.1427, 0.25, 0.3913], ["K", "2e", 0.2973, 0.25, 0.9835], ["Mo", "2e", 0.6657, 0.25, 0.7762], ["Se", "2e", 0.8293, 0.25, 0.0261], ["Se", "2e", 0.9154, 0.25, 0.6634], ["Se", "4f", 0.4474, 0.5097, 0.7054]], "relaxed_in": "r²SCAN+rVV10", "starting_structure": "a calculated one from the Alexandria database"}, "ground_state": {"method": "r²SCAN+rVV10", "program": "dft", "energy_above_hull_meV_per_atom": 4, "magnetic_order": "none"}, "notes_on_the_results": {"notes": ["Every transition is moved up by 0.44 eV, which makes the least direct gap 1.73 eV, as in HSE06. The band gap in HSE06 is 1.66 eV, and without phonons nothing is absorbed between the two.", "The transition across r²SCAN+rVV10's least direct gap, at a point near k = (0.4, 0, −0.24), is forbidden or nearly so: its Kane energy 2|p|²/m is under 0.01 eV. The first transition at that point whose mean Kane energy is 1 eV or more lies 2.09 eV higher.", "Some polarisation reaches 1 per μm at 1.77 eV, and at 2.00 eV all of them do, a spread of 0.23 eV. The first polarisation lies along b and the last at 49° from c, 90° apart.", "Up to 9 eV, the mean ε₂, smoothed by 0.1 eV, has peaks of 7.9 at 2.3 eV, 8.3 at 3.8 eV, 5.1 at 4.8 eV and 4.5 at 5.4 eV.", "Light of 589 nm lies above the direct gap, so the index there is the real part of a complex one, which we haven't tested and which can change fast with the wavelength. The mean index doesn't rise from 656 nm to 486, where it is 3.25 and 2.61, so it has no Abbe number.", "Sunlight (AM1.5G) offers 23.9 mA/cm² above the band gap of 1.66 eV, of which a film 500 nm thick on a mirror, with no reflection at its front, absorbs 20.1 by direct transitions. With only the radiative loss of a perfect absorber with that gap, a film's efficiency would be 25.1%."]}, "run_times": {"this_property": ["HSE06 single point with band energies (14 atoms, 36 k-points, bands at 7 k-points): 27 s on 32 vCPUs (Intel Xeon).", "r²SCAN+rVV10 single point with independent-particle optics (14 atoms, 36 k-points, 183 bands, k·p interpolation between the k-points): 2.8 min on 4 vCPUs (Intel Xeon).", "r²SCAN+rVV10 single point with independent-particle optics (14 atoms, 36 k-points, 1 k-point for the optics, 33 empty bands): 90 s on 4 vCPUs (Intel Xeon).", "Together these used 32 vCPU-minutes."]}}